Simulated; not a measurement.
{"formula": "CrPS4", "space_group": "C2/m", "property": "magnetocrystalline anisotropy and orbital moments", "method": {"name": "r²SCAN with spin–orbit coupling, in the projected form, by second variation", "program": "dft", "known_error": "On insulators with first-row d³ or high-spin d⁵ ions in our tests, it missed the measured anisotropy by up to 0.35 meV per magnetic atom. On eight of those in the DFT code, second variation missed by up to 0.13 meV, which was half of that crystal's measured value, and gave the wrong sign for one with a tiny anisotropy. r²SCAN has no unique form for spins that can tilt. On 60 random magnets with small cells, in the DFT code but with older PAW data and coarser k-meshes, the spin–orbit part in its multicollinear form, which we trust less, differed from the projected form's by a median of 21%, and had the other sign for 6. In the projected form, second variation came within 10% of self-consistent runs for 56 of the 58 of those that had both."}, "notes": ["The anisotropy is for 0 K, and includes the dipolar energy. We haven't tested the orbital moments against measurements.", "An element's sites are numbered as they come in the structure.", "The remaining notes are on the crystal's structure and ground state.", "A crystal with this formula and space group has been made, but this one began from another, predicted structure, and needn't have the same arrangement of atoms.", "r²SCAN+rVV10 can choose the wrong magnetic order, or give one to a crystal that really has none."], "caution": "The crystal's structure or ground state is in some doubt; see the notes after the results.", "structure": {"cell": {"a": 12.654, "b": 3.284, "c": 5.821, "beta": 115.23}, "sites": [["Cr", "2a", 0, 0, 0], ["P", "2d", 0, 0.5, 0.5], ["S", "4i", 0.1145, 0, 0.7699], ["S", "4i", 0.3872, 0, 0.7042]], "relaxed_in": "r²SCAN+rVV10", "starting_structure": "a calculated one from the Alexandria database"}, "values": {"anisotropy_constant_MJ_per_m3": 0.024, "anisotropy_energy_meV_per_magnetic_atom": 0.017, "easy_axis": "[0.16 0.07 1]", "hard_axis": "[−0.01 1 −0.03]", "direction_is_clear_of_the_known_error": false, "orbital_moments_μB": {"spins along [0.16 0.07 1]": {"Cr": -0.017}, "spins along [1 0.05 0.18]": {"Cr": -0.011}}}, "ground_state": {"method": "r²SCAN+rVV10", "program": "dft", "energy_above_hull_meV_per_atom": 100, "magnetic_order": "antiferromagnetic"}, "notes_on_the_results": {"notes": ["In the calculated order, spins are opposed in all of the Cr–Cr pairs at 3.28 Å. The real crystal's pattern can be another.", "Spin–orbit coupling is added to the collinear state by second variation. In r²SCAN the spin moments within atomic spheres are Cr ±2.48, S1 ±0.09 μB. Without spin–orbit coupling, and on a rough k-mesh, the gap is about 0.3 eV.", "The easiest direction comes out as [0.16 0.07 1]. Spins along [1 0.05 0.18] cost 0.0167 meV per magnetic atom more, and along [−0.01 1 −0.03], the hardest, 0.0319. The barrier between the first two is K = 0.0244 MJ/m³, to within about 0.0005 from the k-points and their smearing. K is less than semilocal functionals usually miss by in an insulator, so which direction is easier isn't settled. The order has less symmetry than the crystal, and this is for the domain whose spins are reversed by the shortest step along [110] and kept by that along [1 −1 0].", "In meV per magnetic atom, the energy along [1 0.05 0.18] less that along [0.16 0.07 1] is made of +0.0157 from spin–orbit coupling in second variation and +0.0009 from the dipolar fields between the atoms (without a sample's shape). Half the change in each element's spin–orbit energy is Cr +0.0129, P +0.0006, S +0.0021. That splits what two elements cause together equally between them, and would add up to the first part if second order were exact.", "Orbital moments are means over a site's atoms, projected on orthogonalised (Löwdin) atomic orbitals, in second variation, and positive where parallel to the atom's spin.", "The dipolar part is summed over the spin density of the run without spin–orbit coupling. It leaves out each atom's field on itself, taking an atom to be all the points that lie nearest to it. With touching spheres as the atoms, it would be −0.0015 meV per magnetic atom, in place of +0.0009.", "In its projected form, r²SCAN sees the spin density only along the direction that is being tested, so a tilt of the spins away from that direction has no exchange field.", "The finest k-mesh has 512 points, with a smearing of 0.05 eV. The directions are compared by their free energies at that smearing. The PAW data and the cutoff, of 528 eV, are the defaults of the DFT code.", "The remaining notes are on the crystal's structure and ground state.", "The crystal lies 100 meV per atom above another structure of this formula, in space group C2/m too but 11% larger in volume.", "Calculated moments can open a gap as narrow as this crystal's in one that is really a metal, as r²SCAN's do in TaSe₂, though a real gap may also be wider."]}, "run_times": {"this_property": ["r²SCAN single point (12 atoms, 4×4×4 k-mesh, spin-polarised): 17 s on 4 vCPUs (Intel Xeon).", "NumPy and SciPy, dipolar sum over the spin density: 6 s on 4 vCPUs (Intel Xeon).", "r²SCAN single point with force-theorem magnetic anisotropy, continued from the converged state (12 atoms, 4×4×4 k-mesh, 8×8×8 k-mesh for the non-self-consistent bands, spin-polarised): 3.5 min on 4 vCPUs (Intel Xeon).", "Together these used 15 vCPU-minutes."]}}